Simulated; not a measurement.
{"formula": "Li7MnN4", "space_group": "P4_2/nmc", "property": "relaxed structure and formation energy", "method": {"name": "r²SCAN", "program": "dft", "known_error": "On compounds other than oxides and halides in our tests, it missed measured formation enthalpies by 0.06 eV per atom and volumes by 1.6% on average. Its competing phases and elements may have used any of our builds. Put on one zero, their energies agreed within 0.13 meV per atom in nine of ten, but about one magnetic run in fifty ended in another state."}, "notes": ["A learned potential took the relaxation's first steps, and DFT finished it. No distortion of lower symmetry was looked for, except any that an order of spins or orbitals brings, so the crystal may be unstable against one.", "The hull is built from a list of measured and predicted phases of these elements, in the same method. Most of those were relaxed by a learned potential and then loosely by DFT, which in a few left the potential's cell as it was.", "In our tests the cohesive energies of 22 transition metals missed by 0.4 eV per atom on average, and a compound carries its elements' errors in proportion.", "A label such as Li1 counts that element's sites, in the structure's order.", "The formation energy is relative to bcc Li, antiferromagnetic δ-Mn (lower in r²SCAN than its usual form) and N₂ molecules.", "Its gap is called direct or indirect in the zone of the magnetic cell, which is twice as large as the crystal's primitive cell and folds its bands.", "r²SCAN can choose the wrong magnetic order, or give one to a crystal that really has none."], "caution": "Some of these results are doubtful; see the notes after them.", "values": {"formation_energy_eV_per_atom": -0.67, "energy_above_hull_meV_per_atom": 0, "cohesive_energy_eV_per_atom": 3.46, "band_gap_eV": 1.19, "gap_is_direct": false, "least_direct_gap_eV": 1.33, "density_g_per_cm3": 2.48, "volume_Å3_per_atom": 8.91, "magnetic_order": "antiferromagnetic", "kind_of_order_is_decided_in_this_method": true, "net_moment_μB_per_formula_unit": 0.0, "dimensions_of_bonding": 3, "is_polar": false, "nearest_neighbours_Å": {"Mn–N": 1.8, "Li–N": 2.03}, "neighbours": {"Li1": "4 N at 2.05 Å [LiN₄ tetrahedron, angles 94 to 118°]", "Li2": "4 N (2 at 2.06 and 2 at 2.35 Å, the nearest two 126° apart) [LiN₄ tetrahedron, uneven bonds, angles 103 to 126°]", "Li3": "4 N (2 at 2.03 and 2 at 2.12 Å) [LiN₄ tetrahedron, angles 92 to 117°]", "Mn": "4 N at 1.80 Å [MnN₄ tetrahedron]", "N": "1 Mn at 1.80 Å and 7 Li at 2.03 to 2.35 Å [distorted NMnLi₇ cube]"}, "shortest_distances_of_other_pairs_Å": {"Li–Li": 2.24, "Li–Mn": 2.4}, "lowest_mixture_of_other_formulas": [{"formula": "Li6MnN4", "space_group": "P4_2/nmc", "share_of_atoms": 0.733, "formation_energy_eV_per_atom": -0.638, "structure_is_from": "Alexandria"}, {"formula": "Li3N", "space_group": "P6/mmm", "share_of_atoms": 0.2, "formation_energy_eV_per_atom": -0.446, "structure_is_from": "the Materials Project"}, {"formula": "Li2MnN", "space_group": "P6/mmm", "share_of_atoms": 0.067, "formation_energy_eV_per_atom": -0.506, "structure_is_from": "the Materials Project"}], "energy_above_that_mixture_meV_per_atom": -79}, "measured": ["Measured on Li7MnN4 (cubic, CaF2-type superstructure, P-43n): density 2.42 g/cm³ (X-ray diffraction).", "Measured on Li7MnN4 (P-43n): volume 9.10 Å³/atom (293 K, diffraction)."], "structure": {"origin_choice": 2, "cell": {"a": 6.67, "c": 4.807}, "sites": [["Li", "2a", 0.75, 0.25, 0.75], ["Li", "4d", 0.25, 0.25, 0.1539], ["Li", "8f", 0.0121, 0.9879, 0.25], ["Mn", "2b", 0.75, 0.25, 0.25], ["N", "8g", 0.25, 0.5257, 0.9591]], "relaxed_in": "r²SCAN", "before_relaxation": {"source": "a guess, made by putting other elements into another crystal's structure, and relaxing or resizing it with learned potentials", "space_group": "P4_2/nmc", "origin_choice": 2, "cell": {"a": 6.661, "c": 4.806}, "sites": [["Li", "2a", 0.75, 0.25, 0.75], ["Li", "4d", 0.25, 0.25, 0.16], ["Li", "8f", 0.0115, 0.9885, 0.25], ["Mn", "2b", 0.75, 0.25, 0.25], ["N", "8g", 0.25, 0.5251, 0.9603]]}}, "notes_on_the_results": {"notes": ["Through its 4 N, Li1 shares edges with 4 Li and 2 Mn, and corners with 16 Li (Li–N–Li 110 to 176°). Through its 4 N, Li2 shares edges with 6 Li, and corners with 12 Li (Li–N–Li 97 to 176°) and 4 Mn. Through its 4 N, Li3 shares edges with 5 Li and 1 Mn, and corners with 14 Li (Li–N–Li 97 to 165°) and 2 Mn. Through its 4 N, Mn shares edges with 6 Li, and corners with 16 Li.", "Another structure of this formula, in space group P-43n, lies 4 meV per atom below the crystal, which counts as a tie, and has nearly the same volume.", "The relaxed crystal is itself among the listed phases, one built by analogy with a form of Li₇VN₄.", "Without a U, the gap in r²SCAN of a compound with moments on an open d shell can be several times too narrow."]}, "run_times": {"relaxation_and_ground_state": ["The learned potential PET-OMat, first guess at the structure, which DFT may not use (24 atoms): 10 s on 4 vCPUs (Intel Xeon).", "r²SCAN single point, 7 runs: from 7 s (24 atoms, 36 k-points, light settings) to 26 s (48 atoms, 16 k-points, spin-polarised, light settings) on 4 vCPUs (Intel Xeon), summing to 2.0 min.", "r²SCAN single point, 7 runs (spin-polarised): from 8 s (48 atoms, 16 k-points, light settings) to 43 s (48 atoms, 96 k-points) on 16 vCPUs (Intel Xeon), summing to 1.9 min.", "r²SCAN relaxation (24 atoms, 90 k-points, spin-polarised, 6 steps): 20 s on 16 vCPUs (Intel Xeon).", "r²SCAN single point with band energies, 3 runs (48 atoms, 96 k-points, spin-polarised): from 13 s (bands at 12 k-points) to 54 s (bands at 53 k-points) on 16 vCPUs, summing to 91 s.", "Together these used 68 vCPU-minutes."]}}